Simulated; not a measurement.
{"formula": "RbTlWCl6", "space_group": "P-31c", "property": "effective masses", "method": {"name": "r²SCAN+U+rVV10 without spin–orbit coupling or phonons, as the bare bands' conductivity masses, averaged over each edge's carriers at 300 K", "program": "The DFT code and BoltzTraP2 26.3.1"}, "notes": ["A carrier's mass is the harmonic mean over directions.", "The distance to the next band is the least at one k-point, among the states within 0.1 eV of the edge.", "Spin–orbit coupling on its heavy atoms can change the masses markedly.", "The moments are held in their order, which a real crystal may have lost at 300 K. Another order, even of nearly the same energy, can halve or double a heavy mass.", "Values are capped at 50 mₑ. A heavier mass is only rough, and the interpolation's noise can make it far too light.", "These masses can depend strongly on the U, and with the same U two codes differed by a quarter in one of our tests. Real carriers in such a crystal may hop as small polarons, which are left out.", "Coordinates of k are in the reciprocal axes of the conventional cell.", "The remaining notes are on the crystal's structure and ground state.", "The magnetic orders were compared without spin–orbit coupling, which is strong on W, and can change which is lowest.", "r²SCAN+U+rVV10 can choose the wrong magnetic order, or give one to a crystal that really has none."], "caution": "Some of these results are doubtful; see the notes after them.", "structure": {"cell": {"a": 7.721, "c": 10.814}, "sites": [["Rb", "2c", "1/3", "2/3", 0.25], ["Tl", "2b", 0, 0, 0], ["W", "2d", "2/3", "1/3", 0.25], ["Cl", "12i", 0.0818, 0.4103, 0.622]], "relaxed_in": "r²SCAN+U+rVV10 (U = 3 eV on W)", "starting_structure": "a calculated one from the Alexandria database"}, "values": {"electron_mass_mₑ": 5.2, "electron_masses_by_direction_mₑ": {"in the ab plane": 3.6, "along c": "over 50"}, "electron_density_of_states_mass_mₑ": 4.1, "effective_density_of_conduction_states_at_300_K_per_cm3": 2.1e+20, "conduction_bottom_at": "Γ", "distance_to_the_next_conduction_band_of_its_spin_eV": 0.89, "hole_mass_mₑ": 3.5, "hole_masses_by_direction_mₑ": {"in the ab plane": 2.9, "along c": 5.8}, "hole_density_of_states_mass_mₑ": 4.1, "effective_density_of_valence_states_at_300_K_per_cm3": 2.1e+20, "valence_top_at": "near k = (0.33, 0.33, 0.17)", "distance_to_the_next_valence_band_of_its_spin_eV": 0.06}, "ground_state": {"method": "r²SCAN+U+rVV10", "program": "dft", "energy_above_hull_meV_per_atom": 97, "magnetic_order": "antiferromagnetic", "kind_of_order_is_decided_in_this_method": false}, "notes_on_the_results": {"notes": ["Electrons, whose edge lies at Γ: 3.56 mₑ in the ab plane and 87 along c, with a harmonic mean of 5.24. Their density-of-states mass, with all bands and valleys, is 4.10 mₑ. At the edge's own wavevector, the next band of its spin lies 0.89 eV higher. Among the states within 0.1 eV of the edge, that vertical distance is no smaller.", "The remaining notes are on the crystal's structure and ground state.", "The magnetic order is undecided, since the lowest states are too close to rank with confidence. The spins lie 7.0 Å or more apart and hardly couple, so they would be paramagnetic at all but the lowest temperatures.", "The gap depends on the order: in r²SCAN+U+rVV10 and on the same k-points, another state, with a net moment of 2.0 μB per formula unit, has a gap that is 0.26 eV narrower.", "The gap in r²SCAN+U+rVV10 may be too narrow, but a U on Mo or W can also open a gap in a crystal that is really a metal."], "on_the_method": {"known_error": "We have no test on magnets or on bands as narrow as its electrons' and holes', whose masses depend strongly on the functional and the U, and whose real carriers often hop as small polarons."}}, "run_times": {"this_property": ["r²SCAN+U+rVV10 single point with band energies, 5 runs (18 atoms, 81 k-points, spin-polarised): from 27 s (bands at 1 k-point) to 3.4 min (bands at 320 k-points) on 16 vCPUs (Intel Xeon), summing to 8.2 min.", "BoltzTraP2, band interpolation and Boltzmann transport (18 atoms, 6 bands, 88 irreducible k-points): 2 s on 4 vCPUs (AMD EPYC).", "Together these used 2.2 vCPU-hours."]}}